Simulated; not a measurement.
{"formula": "MgTiO3", "space_group": "R-3", "property": "the elastic constants, and the bulk, shear and Young's moduli", "method": {"name": "small strains, starting from the crystal as relaxed in AM05", "program": "VASP 6.6.1", "run_in": "AM05", "as_run": ["VASP strained the relaxed crystal, in AM05."], "in_general": "The cell is strained slightly along each independent direction, its atoms are relaxed, and the elastic constants are read from the stresses, in the ground state's own method and magnetic order. The moduli are Hill's means for a dense polycrystal at 0 K. They say how a perfect crystal gives at first, and nothing of when it yields or breaks. Our DFT code, VASP or ABINIT gives the forces and stresses, and our own scripts fit the constants to them. Outside our DFT code they also relax the atoms, and they correct VASP's stress for its cutoff."}, "notes": ["VASP strained the relaxed crystal, in AM05."], "values": {"bulk_modulus_in_GPa": 168, "shear_modulus_in_GPa": 88, "Young's_modulus_in_GPa": 224}, "structure": {"cell": {"a": 5.055, "c": 13.897}, "sites": [["Mg", "6c", 0, 0, 0.1451], ["Ti", "6c", 0, 0, 0.3559], ["O", "18f", 0.0172, 0.3728, 0.9202]], "relaxed_in": "AM05", "starting_structure": "a measured one from the Crystallography Open Database"}, "notes_on_the_results": {"notes": ["Elastic constants in GPa (atoms relaxed under strains of about 1%, x along a and y in the plane of a and b): C₁₁ = 324, C₁₂ = 138, C₁₃ = 85.8, C₃₃ = 263, C₄₄ = 78.2, C₁₄ = 14.3, C₁₅ = 6.1.", "A polycrystal, by Hill's mean: bulk modulus 168 GPa, shear modulus 87.8 GPa, Young's modulus 224 GPa, Poisson's ratio 0.28."]}, "run_times": {"this_calculation": ["The learned potential PET-OMat, finite-difference Hessian to precondition DFT's relaxation, 4 runs (10 atoms): 10 to 11 s each on 4 vCPUs (Intel Xeon), summing to 41 s.", "VASP, AM05 relaxation in a fixed cell for the elastic constants, 4 runs (10 atoms, 6×6×6 k-mesh, 3 steps): 2.5 to 4.4 min each on 16 vCPUs (AMD EPYC), summing to 14 min.", "Together these used 3.9 vCPU-hours."]}}